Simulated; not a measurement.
{"formula": "La(OH)3", "space_group": "P6_3/m", "property": "quasiparticle band gap", "method": {"name": "G₀W₀ from r²SCAN, without phonons or spin–orbit coupling, but for the values that name the coupling", "program": "dft", "known_error": "In our tests on 25 oxides such as SnO₂, CaO and LaAlO₃, G₀W₀ from r²SCAN missed 12 measured band gaps by 0.4 eV on average, either way, and lay 0.3 above 13 edges of absorption."}, "notes": ["r²SCAN puts the empty f levels of La among the d levels and mixes the two, which GW on fixed orbitals can't undo. Where those states form the conduction bottom, the gap can come out too wide. In our tests on eleven such crystals, a start from HSE06 gave from 0.7 eV less to 0.5 more than one from r²SCAN, and 0.2 less in the median, where in other wide gaps it gives 0.2 to 0.5 more.", "For the gap with spin–orbit coupling, each band edge is moved as the coupling moves it in r²SCAN.", "Excitons absorb light below this gap: by some tens of meV in a covalent semiconductor, by up to several tenths of an eV in an oxide, and by 1 to 4 eV where molecular ions or separate groups, such as NO₂⁻ or VO₄³⁻, hold them.", "The DFT code gives the quasiparticle levels, and our own scripts extrapolate them in plane waves and k-points and interpolate them onto a denser mesh of k-points."], "structure": {"cell": {"a": 6.552, "c": 3.841}, "sites": [["La", "2c", "1/3", "2/3", 0.25], ["O", "6h", 0.3913, 0.082, 0.25], ["H", "6h", 0.2762, 0.1324, 0.25]], "relaxed_in": "r²SCAN", "starting_structure": "a calculated one from the Materials Project"}, "values": {"band_gap_eV": 6.49, "gap_type": "direct", "valence_top_at": "Γ", "conduction_bottom_at": "Γ", "least_direct_gap_eV": 6.49, "numerical_error_eV": 0.1, "quasiparticle_weight_at_valence_top": 0.78, "quasiparticle_weight_at_conduction_bottom": 0.85, "gap_between_the_same_states_in_r²SCAN_eV": 4.28, "gap_between_the_same_states_with_bare_exchange_eV": 13.7, "band_gap_with_spin_orbit_eV": 6.49, "least_direct_gap_with_spin_orbit_eV": 6.49}, "ground_state": {"method": "r²SCAN", "program": "dft", "energy_above_hull_meV_per_atom": 0, "band_gap_eV": 4.28, "magnetic_order": "none"}, "notes_on_the_results": {"notes": ["On 80 k-points, with the screening and the empty bands cut off at 100 eV, G₀W₀'s gap is an unconverged 5.86 eV. Extrapolating the mesh, from 36 and 80 points, changes that by 0.00 eV. Extrapolating the basis, by runs with harder PAW files and cutoffs of up to 260 eV on a coarser mesh, and by a remainder that is fitted to higher cutoffs in small cells, changes it by +0.63 eV. The numerical error is about ±0.10 eV, mostly from the basis.", "Spin–orbit coupling changes r²SCAN's gap by under 0.02 eV."]}, "run_times": {"this_property": ["G₀W₀@r²SCAN quasiparticle energies with their ground state, 5 runs (14 atoms): from 5 s (2×2×2 k-mesh, 356 bands, 100 eV screening cutoff) to 52 s (2×2×2 k-mesh, 1,391 bands, 260 eV screening cutoff) on 4 vCPUs (AMD EPYC), summing to 93 s.", "G₀W₀@r²SCAN quasiparticle energies with their ground state (14 atoms, 80 k-points, 356 bands, 100 eV screening cutoff): 16 s on 16 vCPUs (Intel Xeon).", "r²SCAN single point with band energies (14 atoms, 96 k-points, bands at 17 k-points): 9 s on 4 vCPUs (Intel Xeon Platinum 8488C).", "r²SCAN+SOC single point with band energies (14 atoms, 96 k-points, with a search for the band edges over many further k-points): 9 s on 4 vCPUs (AMD EPYC 9R45).", "Together these used 12 vCPU-minutes."]}}